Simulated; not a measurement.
{"formula": "FeIr3", "space_group": "I4/mmm", "property": "optical response and colour of a metal", "method": {"name": "r²SCAN", "program": "dft", "known_error": "In our tests on 21 metals, its reflectance near 633 nm missed the measured one by 4 percentage points in the median, but by 19 to 28 in copper, TiN and AuAl₂, and in an earlier test by 38 in VN."}, "notes": ["The spectrum is that of independent particles, without local fields or spin–orbit coupling. The free electrons' damping isn't calculated, but taken as 0.1 eV. The transitions between bands are smeared by 0.1 eV, and their lifetimes, which would smooth peaks and dips, are left out.", "A reflectance is a flat surface's at normal incidence, and the colour is that of its mirror reflection in daylight. They and ε are means over polarisations. The film is free-standing and has that mean ε, and the sunlight is AM1.5G. The sphere is far smaller than the wavelength, and a value for a range is a mean over photon energy.", "These are the figures of the magnetic order that is given, and can change much with that order. The plasma energy and colour can be far off if the moments are false.", "The lowest plasmon is taken as the first energy at which ε₁ rises through zero with an ε₂ under 2, or under 5 if that zero is sharp.", "The remaining notes are on the crystal's structure and ground state.", "r²SCAN puts the magnetic metals Cr, Fe and Co too low in energy beside many of their compounds, so one that has been made can seem unstable, most of all where that element is among its competing phases.", "r²SCAN can give a metal moments that are too large, or that the real one lacks, and can choose the wrong order."], "caution": "The crystal's structure or ground state is in some doubt; see the notes after the results.", "values": {"unscreened_plasma_energy_of_free_electrons_eV": 5.53, "least_unscreened_plasma_energy_over_polarisations_eV": 4.69, "polarisation_of_plasmon_and_onset": "across c", "lowest_plasmon_eV": null, "interband_onset_eV": null, "reflectance_percent": {"450 nm": 71, "550 nm": 69, "633 nm": 67, "650 nm": 68}, "permittivity_at_633_nm": {"ε1": -5.3, "ε2": 43}, "interband_ε2": {"0.5 eV": 88, "0.75 eV": 76, "1 eV": 68, "1.25 eV": 58, "1.5 eV": 54, "2 eV": 42, "3 eV": 23, "5 eV": 8.5}, "plasmonic_quality_−ε1/ε2_at_633_nm": 0.12, "colour_CIELAB": {"L*": 86, "a*": -1, "b*": -2, "C*": 2}, "sunlight_absorbed_by_an_opaque_piece_percent": 30, "daylight_through_a_10_nm_film_percent": 8, "width_of_hyperbolic_range_eV": 0.0, "absorption_of_a_small_sphere_in_water_um2_per_um3": {"400 to 700 nm": 7.1, "700 to 1350 nm": 2.5}, "mean_interband_ε2_from_800_to_2500_nm": 68}, "structure": {"cell": {"a": 3.813, "c": 7.587}, "sites": [["Fe", "2a", 0, 0, 0], ["Ir", "2b", 0, 0, 0.5], ["Ir", "4d", 0, 0.5, 0.25]], "relaxed_in": "r²SCAN", "starting_structure": "a calculated one from the Materials Project"}, "ground_state": {"method": "r²SCAN", "program": "dft", "energy_above_hull_meV_per_atom": 16, "magnetic_order": "ferromagnetic"}, "notes_on_the_results": {"notes": ["The free electrons' plasma energy is 5.53 eV (5.9 across c and 4.7 along c). The plasmon is given for light polarised across c, where the crystal conducts best. That polarisation's ε₁ first rises through zero at 8.21 eV, but with an ε₂ of 3.6 that is too damped to count as a plasmon. With such a loss a zero counts only if its width is under a fifth of its energy, and this one's width is 4.42 eV. That polarisation has no plasmon up to 24 eV.", "For light polarised across c, the ε₂ of the transitions between bands is already over 1 at 0.3 eV, the lowest energy that is looked at, so no onset is given.", "At 633 nm, by axis, ε is −8.8 + 40i across c and 1.7 + 49i along c.", "The absorption of a small sphere of it in water has no strong, clear peak between 0.5 and 5 eV, but rises to 51 μm² per μm³ by 5 eV. The sphere's plasmon needs ε₁ near −3.5 and a small ε₂.", "From 1.19 eV to 2.06 eV, ε₁ is negative for one polarisation and positive for another, and that is the widest of several such stretches. But to count as hyperbolic it has to be larger in size than ε₂ in both, and no such range is 0.05 eV wide. Within that stretch it comes nearest at 1.37 eV, where ε is −6.2 + 60i across c and 5.7 + 56i along c.", "The remaining notes are on the crystal's structure and ground state.", "A non-collinear magnetic order, of which none was calculated, is likely to be lower."]}, "run_times": {"this_property": ["r²SCAN single point with independent-particle optics (4 atoms, 4,800 k-points, 38 empty bands, spin-polarised): 19 min on 4 vCPUs (AMD EPYC)."]}}